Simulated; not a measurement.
{"formula": "NaSiBO4", "space_group": "P6_3", "property": "electric field gradients and quadrupole couplings", "method": {"name": "r²SCAN", "program": "dft", "known_error": "In our tests on 74 crystals, 83 quadrupole couplings of various elements lay typically 10% from the measured ones, and within 25% four times in five, though small ones can be far off."}, "notes": ["The gradients are for atoms at rest. Vzz is the tensor's principal value of largest size. A coupling is the size of eQVzz/h, for the isotope's tabulated quadrupole moment Q (Stone, IAEA, INDC(NDS)-0833, 2021). A site's number counts its element's sites in the structure's order.", "The remaining notes are on the crystal's structure and ground state.", "A real form can lie above another if it is made at high pressure or temperature. DFT can also misrank two forms, as r²SCAN puts rutile above anatase, and hcp Co above bcc.", "The gap in r²SCAN is typically 20 to 30% too narrow, by our tests."], "caution": "The crystal's structure or ground state is in some doubt; see the notes after the results.", "values": {"sites": {"Na1": {"Vzz_1e21_V_per_m2": -0.48, "asymmetry": 0.0, "isotope": "23Na", "quadrupole_coupling_size_MHz": 1.2, "highest_NQR_line_MHz": 0.6}, "Na2": {"Vzz_1e21_V_per_m2": -0.81, "asymmetry": 0.0, "isotope": "23Na", "quadrupole_coupling_size_MHz": 2.05, "highest_NQR_line_MHz": 1.02}, "Na3": {"Vzz_1e21_V_per_m2": 1.52, "asymmetry": 0.0, "isotope": "23Na", "quadrupole_coupling_size_MHz": 3.83, "highest_NQR_line_MHz": 1.91}, "Si": {"Vzz_1e21_V_per_m2": -0.39, "asymmetry": 0.69}, "B": {"Vzz_1e21_V_per_m2": -0.161, "asymmetry": 0.3, "Vzz_axis": "at 34° to its shortest bond (to O)", "isotope": "11B", "quadrupole_coupling_size_MHz": 0.158, "highest_NQR_line_MHz": 0.08}, "O1": {"Vzz_1e21_V_per_m2": 9.76, "asymmetry": 0.31, "isotope": "17O", "quadrupole_coupling_size_MHz": 6.04, "highest_NQR_line_MHz": 1.78}, "O2": {"Vzz_1e21_V_per_m2": 9.71, "asymmetry": 0.15, "isotope": "17O", "quadrupole_coupling_size_MHz": 6.01, "highest_NQR_line_MHz": 1.79}, "O3": {"Vzz_1e21_V_per_m2": 9.33, "asymmetry": 0.41, "isotope": "17O", "quadrupole_coupling_size_MHz": 5.77, "highest_NQR_line_MHz": 1.68}, "O4": {"Vzz_1e21_V_per_m2": 9.16, "asymmetry": 0.41, "isotope": "17O", "quadrupole_coupling_size_MHz": 5.67, "highest_NQR_line_MHz": 1.65}}}, "structure": {"cell": {"a": 8.031, "c": 7.693}, "sites": [["Na", "2a", 0, 0, 0], ["Na", "2b", "1/3", "2/3", 0.0326], ["Na", "2b", "1/3", "2/3", 0.464], ["Si", "6c", 0.0221, 0.339, 0.7187], ["B", "6c", 0.0184, 0.3383, 0.3387], ["O", "6c", 0.0731, 0.5295, 0.2642], ["O", "6c", 0.0933, 0.3677, 0.5184], ["O", "6c", 0.1127, 0.2521, 0.2401], ["O", "6c", 0.1903, 0.7902, 0.8401]], "relaxed_in": "r²SCAN", "starting_structure": "a calculated one from the Materials Project"}, "ground_state": {"method": "r²SCAN", "program": "dft", "energy_above_hull_meV_per_atom": 9, "magnetic_order": "none"}, "notes_on_the_results": {"notes": ["By Löwdin's projections, B's p orbital along the axis of Vzz holds 0.59 electrons, and the two across it 0.59 each on average. These counts move charge from anions to cations, so they compare only between sites with like neighbours, and to about 0.03 electron. In our tests an imbalance of under 0.2 electron followed the gradient poorly.", "The remaining notes are on the crystal's structure and ground state.", "The crystal lies 9 meV per atom above another structure of this formula, in space group P2_1/c."]}, "run_times": {"this_property": ["r²SCAN single point with electric field gradients (42 atoms, 5×5×5 k-mesh): 19 s on 16 vCPUs (Intel Xeon).", "r²SCAN single point (42 atoms, 5×5×5 k-mesh): 19 s on 16 vCPUs (AMD EPYC).", "Together these used 10 vCPU-minutes."]}}